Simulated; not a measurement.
{"formula": "C4H8N2O2S", "space_group": "P-1", "property": "orbital make-up of the electronic states", "method": {"name": "r²SCAN+rVV10, with Löwdin's projections of the states", "program": "our DFT code", "known_error": "In our tests on 61 crystals, our DFT code and VASP agreed within 0.05 eV on a centre and 1 point on a share nine times in ten, but another choice of orbitals often changes a share by 10 to 60% of itself, and typically moves a centre by 0.1 eV, or by 0.3 for an early metal's d and 0.7 for a metal's p."}, "notes": ["Our DFT code projects the states on free atoms' orbitals, made orthogonal by Löwdin's method, and our own script averages over energy, so counts and shares are approximate.", "A shell's centre is the mean energy of the middle 80% of its filled states, over all its element's atoms, and its marks are the means around their 10% and 90% points. Its count includes its share of the bonds, so a formally empty shell has one too.", "What a shell has below the lowest energy that is counted, as in the 2s bands of N, O and F, is left out, so its count can be short.", "Energies are from the valence-band top, and states are counted down to −12 eV. A shell may have gaps between its marks, so its centre is a mean and needn't be a level. Weight in a distant band can pull a mark far out, and the centre too.", "The shares of the highest filled and the lowest empty state are means over any states that are degenerate with them. Those within 0.3 eV can differ, since a flatter band nearby can outweigh that state.", "The rest of the states lies in shells that aren't named, such as most elements' outer s, or in no orbital, as between the atoms.", "The remaining notes are on the crystal's structure and ground state.", "In a crystal of molecules, the gap in r²SCAN+rVV10 was typically 35 to 45% narrower than by G₀W₀ in our tests."], "structure": {"cell": {"a": 5.666, "b": 6.828, "c": 8.629, "alpha": 104.63, "beta": 89.87, "gamma": 105.62}, "sites": [["C", "2i", 0.0023, 0.0021, 0.242], ["C", "2i", 0.2615, 0.6082, 0.3803], ["C", "2i", 0.4402, 0.225, 0.9741], ["C", "2i", 0.4812, 0.2535, 0.8201], ["H", "2i", 0.0636, 0.9083, 0.1363], ["H", "2i", 0.0567, 0.8689, 0.783], ["H", "2i", 0.0661, 0.532, 0.3789], ["H", "2i", 0.154, 0.0652, 0.334], ["H", "2i", 0.165, 0.5842, 0.1366], ["H", "2i", 0.2596, 0.1607, 1.0087], ["H", "2i", 0.3116, 0.7554, 0.4755], ["H", "2i", 0.366, 0.5042, 0.4037], ["O", "2i", 0.1572, 0.6438, 0.9314], ["O", "2i", 0.4355, 0.7377, 0.7687], ["N", "2i", 0.3052, 0.6464, 0.2238], ["N", "2i", 0.3798, 0.7164, 0.9049], ["S", "2i", 0.2386, 0.1609, 0.6726]], "relaxed_in": "r²SCAN+rVV10", "starting_structure": "a measured one from the Crystallography Open Database"}, "values": {"filled_shells": {"C 2p": {"electrons_per_atom": 2.9, "centre_eV": -5.29, "lower_mark_eV": -8.9, "upper_mark_eV": -1.8}, "H 1s": {"electrons_per_atom": 0.6, "centre_eV": -5.53, "lower_mark_eV": -9.1, "upper_mark_eV": -2.9}, "O 2p": {"electrons_per_atom": 4.5, "centre_eV": -3.07, "lower_mark_eV": -8.0, "upper_mark_eV": -0.8}, "N 2p": {"electrons_per_atom": 2.6, "centre_eV": -6.22, "lower_mark_eV": -9.1, "upper_mark_eV": -0.7}, "S 3p": {"electrons_per_atom": 3.8, "centre_eV": -2.83, "lower_mark_eV": -6.0, "upper_mark_eV": -0.5}}, "shares_within_0.3_eV_of_the_valence_band_top_percent": {"C 2p": 42, "O 2p": 22, "N 2p": 18, "S 3p": 13, "H 1s": 3, "the rest": 1}, "shares_within_0.3_eV_of_the_conduction_band_bottom_percent": {"N 2p": 36, "O 2p": 29, "C 2p": 21, "S 3p": 6, "H 1s": 3, "the rest": 4}, "shares_of_the_highest_filled_state_percent": {"C 2p": 42, "O 2p": 21, "N 2p": 21, "S 3p": 12, "H 1s": 4, "the rest": 1}, "shares_of_the_lowest_empty_state_percent": {"N 2p": 36, "O 2p": 30, "C 2p": 21, "S 3p": 5, "H 1s": 3, "the rest": 5}}, "ground_state": {"method": "r²SCAN+rVV10", "program": "our DFT code", "energy_above_hull_meV_per_atom": 367, "magnetic_order": "none"}, "notes_on_the_results": {"notes": ["The remaining notes are on the crystal's structure and ground state.", "Its volume ends 5% smaller than in the measured structure from which it began. The calculation leaves out thermal and zero-point expansion."]}, "run_times": {"this_property": ["Our DFT code, r²SCAN+rVV10 single point with density of states (34 atoms, 60 k-points, 630-point k-mesh for the density of states): 36 s on 16 vCPUs (AMD EPYC)."]}}